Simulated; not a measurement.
{"material": "amorphous Si₅₄C₄₆ at 2.253 g/cm³", "nominal_atomic_percent": {"C": 46.0, "Si": 54.0}, "how_its_cells_were_made": "Learned potentials (NEPs) cooled 6 melts of about 100 atoms (starting temperature 3300 to 3800 K) at 29 to 470 K/ps, at the stated density. Of several coolings of each, the amorphous one of lowest energy was annealed by the learned potential PET-MAD. The amorphous ones were 6 from the NEP fitted to PBEsol. VASP, in r²SCAN+rVV10 without spin, then relaxed each glass's atoms at 0 K. Springs hindered gas molecules from forming while it was hot. The density is an input. So fast a quench leaves far more dangling bonds than a real film has, and the composition may really crystallise or unmix.", "remarks": ["Some of these results are doubtful; see the notes after them."], "cell": "Number 2 of 4. One cell's values scatter about the glass's.", "atoms_in_the_cell": {"C": 46, "Si": 54}, "structure": {"method": "A learned potential's quench, last relaxed in r²SCAN+rVV10 by our DFT code.", "cubic_cell_side_angstrom": 11.51, "positions_angstrom": {"C": [[10.32, 3.4, 6.05], [0.96, 10.49, 8.28], [9.52, 5.12, 0.34], [3.55, 3.27, 4.51], [6.66, 5.52, 0.14], [2.7, 5.67, 2.8], [8.39, 10.7, 4.44], [10.88, 4.25, 9.33], [2.44, 3.25, 9.35], [7.52, 4.19, 6.93], [3.72, 5.5, 11.29], [10.48, 1.98, 0.48], [9.72, 1.7, 3.51], [9.54, 10.17, 7.73], [6.29, 10.26, 7.47], [4.71, 1.38, 2.43], [11.0, 0.28, 5.68], [5.14, 2.58, 11.03], [5.48, 4.84, 8.95], [7.55, 0.21, 9.71], [10.26, 10.49, 10.63], [8.29, 1.13, 6.67], [11.0, 10.58, 2.39], [8.02, 3.22, 10.01], [5.66, 1.91, 8.03], [4.31, 0.73, 5.58], [11.19, 6.88, 2.38], [6.76, 2.33, 4.62], [2.07, 1.26, 7.13], [9.66, 6.41, 6.52], [5.81, 5.02, 3.11], [0.93, 4.77, 0.37], [2.15, 2.11, 0.74], [11.0, 7.13, 10.64], [8.32, 6.16, 9.18], [8.19, 8.47, 11.29], [9.89, 8.77, 8.4], [8.87, 4.64, 3.94], [1.74, 1.0, 3.64], [0.43, 3.84, 3.25], [10.82, 1.52, 8.63], [10.69, 8.96, 4.82], [8.61, 11.43, 1.25], [0.64, 6.67, 5.08], [7.47, 2.93, 1.65], [1.99, 10.0, 5.47]], "Si": [[10.17, 7.22, 4.96], [11.23, 0.48, 3.79], [8.73, 10.25, 2.73], [7.89, 11.16, 7.92], [4.36, 3.39, 8.17], [9.85, 5.63, 10.1], [2.92, 1.33, 2.11], [3.17, 2.12, 10.67], [11.06, 8.85, 2.96], [1.03, 11.25, 6.56], [10.48, 11.44, 0.71], [2.56, 5.27, 1.08], [4.98, 0.11, 7.36], [5.05, 1.78, 4.2], [7.23, 3.78, 3.41], [10.07, 1.64, 6.77], [8.3, 10.72, 11.01], [0.95, 5.78, 3.45], [3.34, 6.83, 10.18], [1.18, 4.6, 9.98], [0.87, 8.56, 5.54], [0.07, 6.2, 6.76], [6.66, 1.83, 9.74], [5.3, 6.81, 8.87], [7.21, 6.98, 10.47], [10.79, 11.16, 8.92], [8.97, 1.74, 1.73], [5.22, 4.57, 10.81], [9.96, 2.66, 9.97], [9.91, 8.65, 10.36], [4.1, 4.84, 3.6], [8.01, 4.16, 0.23], [5.76, 2.21, 1.24], [11.4, 4.05, 7.46], [1.88, 2.86, 3.84], [8.91, 4.71, 5.95], [9.34, 6.32, 3.04], [9.73, 10.35, 5.68], [10.31, 3.37, 4.12], [1.05, 7.05, 9.61], [8.73, 7.38, 7.81], [6.51, 8.5, 7.55], [2.81, 11.41, 4.85], [2.75, 0.07, 8.56], [7.41, 4.57, 8.67], [3.41, 2.33, 6.25], [0.33, 8.66, 8.0], [6.99, 2.51, 6.61], [8.19, 0.97, 4.71], [1.12, 2.35, 8.26], [8.04, 8.05, 1.67], [6.36, 6.22, 1.82], [0.51, 3.04, 1.07], [11.03, 6.05, 0.7]]}}, "density": {"method": "It's an input.", "g_per_cm3": 2.25}, "pressure": {"method": "The static pressure at that density, in r²SCAN+rVV10 by our DFT code.", "known_error": "It was within 1.5 GPa of VASP's in 19 films. It depends on the quench, and isn't a prediction of a deposited film's stress.", "gpa": -9.0}, "thermal_conductivity": {"method": "Calculated by the harmonic theory of Allen and Feldman, in r²SCAN+rVV10 without spin, by our plane-wave PAW DFT code. That relaxed the cell's atoms again at its volume, to 0.003 eV/Å, and found its force constants by perturbation theory, at 500 eV and the k-point (¼, ¼, ¼). They were interpolated to 4×4×4 wavevectors. The long-ranged forces of the Born charges are left out in this cell, where the filled and empty levels at that k-point, which may be a defect's, lie within 0.5 eV, and the levels there are smeared by 0.05 eV. A mode's diffusivity sums its couplings to the others by the heat flux, and we gave that sum's delta function a Gaussian's standard deviation of 1.5 meV, which is four spacings of the lower half of the modes. The modes have Bose–Einstein statistics, and the structure is frozen at every temperature. Anharmonicity, the long free paths of sound waves, any electrons' heat and a film's interfaces are left out.", "known_error": "It failed its check, and can read far too low. For 17 films of silicon nitride, silicon and carbon at room temperature, it gave a median 0.7 of the measured value, and 0.4 to 1.0 for eight in ten. It told them apart no better than one constant does. Hydrogenated silicon came out at a third of the measured value, and a bulk diamond-like carbon at under a tenth. Three carbon films read 0.8 to 1.5 at room temperature, and 0.4 to 0.9 at 100 K.", "cautions": ["Some of these results are doubtful; see the notes after them."], "at_300_k_w_per_m_k": 0.884, "along_x_y_and_z_at_300_k_w_per_m_k": [0.876, 0.87, 0.906], "by_temperature_w_per_m_k": {"100 K": 0.384, "150 K": 0.59, "200 K": 0.729, "250 K": 0.821, "300 K": 0.884, "400 K": 0.959, "500 K": 1.0, "600 K": 1.02}, "notes_on_the_results": {"cautions": ["In this cell, halving or doubling the Gaussian changes the value at 100 K by 15%."]}}, "notes_on_the_results": {"remarks": ["At this density 2 of the 6 melts ended with a large hole, or with no network that runs through the cell in all three directions, and are left out.", "The cells that count have small voids, as 5% of their volume lies over 2.5 Å from any atom."]}, "run_times": ["r²SCAN+rVV10 relaxation, perturbation theory and Allen–Feldman sums in our DFT code (100 atoms): 552 s on 16 vCPUs (AMD EPYC)."]}